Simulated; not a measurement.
{"formula": "CuF2", "space_group": "P2_1/c", "property": "dielectric response", "method": {"name": "r²SCAN finite displacements for the vibrations and the Born charges, by forces and Berry phases, and HSE06 perturbation theory for the electronic permittivity, at 0 K, in its magnetic order", "program": "dft", "known_error": "In our tests of this method on magnetic insulators in which HSE06 gave a value, most of them with a U, the electronic permittivity was typically 5% from the measured one (12 crystals, whose mean errors reached 10%), and the static one typically 7% (15, many measured at room temperature, whose mean errors reached 21%)."}, "notes": ["Perturbation theory here doesn't take r²SCAN with spin, so the electronic permittivity is HSE06's, on the same structure.", "The indices and the reflectance, at normal incidence, hold well below the gap and above the vibrations, and the polarisability is by Clausius and Mossotti's relation. A single permittivity is a mean over directions, and the single index and the reflectance follow from the mean electronic permittivity. The principal indices are listed lowest first, and the birefringence is their spread.", "Tensors have x along a and y in the plane of a and b, and a Born tensor is that of the atom at its site's listed position, with a row for each direction of the field.", "The listed frequencies are harmonic, at Γ and transverse, with each degenerate set given once. Stability away from Γ wasn't calculated.", "The remaining notes are on the crystal's structure and ground state.", "r²SCAN can choose the wrong magnetic order, or give one to a crystal that really has none."], "caution": "Some of these results are doubtful; see the notes after them.", "values": {"static_permittivity": 5.38, "electronic_permittivity": 2.51, "ionic_permittivity": 2.87, "refractive_index": 1.58, "principal_refractive_indices": [1.531, 1.592, 1.628], "birefringence": 0.097, "reflectance_below_the_gap": 0.051, "electronic_polarisability_Å3_per_formula_unit": 2.75, "static_permittivity_tensor": [[5.48, 0, 0.54], [0, 5.4, 0], [0.54, 0, 5.26]], "electronic_permittivity_tensor": [[2.45, 0, -0.15], [0, 2.53, 0], [-0.15, 0, 2.54]], "born_charges_e": [{"site": "Cu", "mean": 2.14, "tensor": [[2.0, 0.08, -0.22], [0.27, 2.19, 0.23], [-0.35, 0.26, 2.22]]}, {"site": "F", "mean": -1.07, "tensor": [[-1.0, -0.11, 0.11], [-0.15, -1.1, 0.55], [0.17, 0.56, -1.11]]}], "infrared_active_frequencies_cm-1": [133, 179, 221, 225, 239, 362, 367, 496, 507], "permittivity_that_each_adds": [0.26, 0.91, 0.02, 0.28, 0.21, 0.32, 0.07, 0.47, 0.33], "other_optical_frequencies_cm-1": [67, 212, 256, 284, 364, 538], "highest_polar_longitudinal_frequency_cm-1": 620}, "structure": {"cell": {"a": 3.331, "b": 4.528, "c": 5.303, "beta": 120.59}, "sites": [["Cu", "2a", 0, 0, 0], ["F", "4e", 0.2484, 0.1995, 0.7906]], "relaxed_in": "r²SCAN", "starting_structure": "a calculated one from the Open Quantum Materials Database"}, "ground_state": {"method": "r²SCAN", "program": "dft", "energy_above_hull_meV_per_atom": 0, "magnetic_order": "antiferromagnetic"}, "notes_on_the_results": {"notes": ["Of the 2.87 that the ions add to the mean permittivity, 0.91 comes from the vibration at 179 cm⁻¹ (kinetic energy 61% Cu and 39% F), 0.47 from that at 496 cm⁻¹ (77% F and 23% Cu) and 0.33 from that at 507 cm⁻¹ (80% F and 20% Cu). The lowest vibration that adds 0.1 or more is at 133 cm⁻¹ (91% Cu), and adds 0.26. The polar vibrations' mean frequency, weighted by what each adds and taken over inverse squares, is 221 cm⁻¹.", "The lowest optical vibration's kinetic energy is 100% F, and the highest one's 100% F.", "Where the gap without exact exchange is narrow or closed, as it is here, HSE06's electronic permittivity can be far off.", "Whether it has a gap depends on its magnetic state, since it is a metal in at least one other that was tried.", "The structure's symmetry forbids piezoelectricity.", "For comparison, the crystal was relaxed again and calculated wholly in PBEsol, with a U of 7 eV on Cu. Its volume there is 0.3% smaller. Its gap on the k-mesh is then 3.19 eV. That gives a mean electronic permittivity of 2.90 and a static one of 6.31, with the lowest vibration at 63 cm⁻¹. That relaxation, and any run in PBEsol with phonons or Berry phases, count in this record's times, but not in its values.", "The remaining notes are on the crystal's structure and ground state.", "The crystal's relaxation began in space group Pnnm with 6 atoms in the primitive cell, and didn't keep that symmetry.", "Only estimates put some other structures of this formula higher, so one may still be lower. They rest partly on a stored DFT result in the DFT code's r²SCAN, and partly on a structure that a learned potential relaxed, and DFT didn't.", "Without a U, the gap in r²SCAN of a compound with moments on an open d shell can be several times too narrow."]}, "run_times": {"this_property": ["r²SCAN finite-difference Γ-point phonons with their ground state (12 atoms, 100 k-points, spin-polarised): 96 s on 16 vCPUs (Intel Xeon).", "r²SCAN single point with Berry-phase polarisation, 10 runs (12 atoms, 210 k-points, spin-polarised): 9 to 33 s each on 16 vCPUs (Intel Xeon), summing to 4.2 min.", "HSE06 single point (12 atoms, 36 k-points, spin-polarised): 24 s on 16 vCPUs (Intel Xeon).", "HSE06 DFPT permittivity and Born charges with their ground state (12 atoms, 36 k-points, further k-points of its own for the field's response, spin-polarised): 4.7 min on 16 vCPUs (Intel Xeon).", "PBEsol+U single point, 5 runs (12 atoms, spin-polarised): from 6 s (36 k-points, light settings) to 25 s (294 k-points) on 4 vCPUs (Intel Xeon), summing to 57 s.", "PBEsol+U search for the lowest filling of the orbitals, 2 runs (12 atoms, 24 k-points, spin-polarised, light settings): 8 to 16 s each on 4 vCPUs (Intel Xeon).", "PBEsol+U relaxation (12 atoms, 72 k-points, spin-polarised, 7 steps): 14 s on 16 vCPUs (Intel Xeon).", "PBEsol+U single point with band energies, 2 runs (12 atoms, 294 k-points, spin-polarised): 10 s (bands at 34 k-points) and 21 s (bands at 153 k-points) on 16 vCPUs (Intel Xeon).", "PBEsol+U DFPT Γ-point phonons, permittivity and Born charges with their ground state (12 atoms, 72 k-points, further k-points of its own for the field's response, spin-polarised): 89 s on 16 vCPUs (Intel Xeon).", "Together these used 3.6 vCPU-hours."]}}